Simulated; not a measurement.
{"formula": "Ga2SeS", "space_group": "P-3m1", "property": "surface energy and band edges", "of": {"face": "(0 0 0 1)", "termination": "Se, with Ga at 1.20 Å beneath it as cut"}, "method": {"name": "r²SCAN+rVV10 on a slab, with HSE06 for the band edges that are marked so", "program": "dft", "known_error": "In our tests on ten faces, ionisation energies were on average 0.4 eV off in HSE06 and 0.8 in r²SCAN, and up to 1.1 and 1.7 too low (MgO), and seven faces' affinities 0.3 and 0.4 eV off on average, and up to 0.9 and 1.2; the surface energy is untested."}, "notes": ["Layers, chains or molecules can stay where the learned potential left them, with forces under the limit, so the outer atoms' moves are unsure.", "The cut breaks no bond between nearest neighbours.", "The slab is bare and stoichiometric. A learned potential (PET-OMat) chose its cut and starting positions, from which r²SCAN+rVV10 relaxed it, with its middle held. A reconstruction may have been missed.", "The remaining notes are on the crystal's structure and ground state.", "The gap in r²SCAN+rVV10 is typically 20 to 30% too narrow, by our tests."], "values": {"surface_energy_J_per_m2": 0.13, "cleavage_energy_meV_per_A2": 16.5, "ionisation_energy_eV": 5.46, "electron_affinity_eV": 3.75, "ionisation_energy_hse06_eV": 5.71, "electron_affinity_hse06_eV": 3.57, "gap_at_face_eV": 1.7, "tensile_surface_stress_averaged_over_directions_N_per_m": 0.0, "outer_atoms_move_out_from_slab_middle_A": {"Se": 0.0}}, "structure": {"cell": {"a": 3.668, "c": 15.828}, "sites": [["Ga", "2d", "1/3", "2/3", 0.1655], ["Ga", "2d", "1/3", "2/3", 0.3193], ["Se", "2d", "1/3", "2/3", 0.6051], ["S", "2d", "1/3", "2/3", 0.8996]], "relaxed_in": "r²SCAN+rVV10", "starting_structure": "a calculated one from the Materials Project", "slab": {"atoms": 16, "thickness_A": 31.7, "surface_cell": {"a": 3.67, "b": 3.67, "gamma": 120.0}}}, "ground_state": {"method": "r²SCAN+rVV10", "program": "dft", "energy_above_hull_meV_per_atom": 11, "magnetic_order": "none"}, "notes_on_the_results": {"notes": ["Another cut of this face gives 0.13 J/m²."]}, "run_times": {"this_property": ["The learned potential PET-OMat, first guess at the structure, which DFT may not use (8 atoms): 9 s on 4 vCPUs (Intel Xeon).", "The learned potential PET-OMat, screening and relaxations of candidate slabs (at most 128 atoms, 14 faces): 7.5 min on 16 vCPUs (AMD EPYC).", "r²SCAN+rVV10 relaxation in a fixed cell, 2 runs (8 atoms, 25 k-points, cell with vacuum, 2 steps): 8 to 11 s each on 4 vCPUs (Intel Xeon).", "r²SCAN+rVV10 relaxation in a fixed cell, 2 runs (16 atoms, 25 k-points, cell with vacuum, 2 steps): 7 to 8 s each on 16 vCPUs (AMD EPYC).", "r²SCAN+rVV10 single point, 7 runs: from 3 s (8 atoms, 72 k-points) to 10 s (16 atoms, 36 k-points, cell with vacuum) on 4 vCPUs, summing to 44 s.", "r²SCAN+rVV10 single point with band energies, 2 runs (16 atoms, 36 k-points, bands at 16 k-points, cell with vacuum): 9 to 10 s each on 16 vCPUs.", "r²SCAN+rVV10 single point with band energies, 2 runs (8 atoms, bands at 1 k-point): 5 s (36 k-points) and 6 s (72 k-points) on 4 vCPUs (AMD EPYC).", "HSE06 single point (8 atoms, 72 k-points): 15 s on 16 vCPUs (AMD EPYC).", "HSE06 single point, 2 runs (8 atoms, 16 k-points, cell with vacuum): 9 s each on 16 vCPUs (AMD EPYC).", "Together these used 2.4 vCPU-hours.", "These runs were for 2 cuts of its faces together."]}}